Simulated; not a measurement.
{"formula": "CaLa2Te4", "space_group": "P2/m", "property": "phonon spectrum", "method": {"name": "harmonic phonons by finite displacements in r²SCAN+rVV10", "program": "The DFT code for the forces and phonopy 4.13 for the interpolation, with our own scripts for the force constants and sums", "known_error": "In our tests of r²SCAN on insulators without moments, the highest optical frequency at Γ, without any longitudinal shift, was typically 1.3% from the measured one (91 crystals) and the entropy at 298 K 1.2% (62), with nine in ten within about 6 and 4%, but one soft polar mode was 30% too low."}, "notes": ["The force constants are from frozen waves at 8 distinct wavevectors, on a superlattice that is at least 9 Å across.", "The LO–TO splitting is from Born charges and ε∞ found by perturbation theory with r²SCAN.", "The optical frequencies at Γ are without the shift of the longitudinal modes.", "On a superlattice under 10 Å across the displacements may be off by 5% or more, since it has few of the long waves on which they rest.", "The sums over the modes are given whether or not the crystal survives to each temperature, and leave out anharmonicity and thermal expansion.", "An instability between the calculated wavevectors could be missed, as could a weak one to a uniform strain.", "The Debye temperature is that of a Debye spectrum with the same mean frequency, and can lie far from the usual one, which rests on the sound waves.", "The dispersion's lines are in the reciprocal axes of the conventional cell, and run from Γ up to the wave that doubles the primitive cell. A point with * is interpolated, which is least sure for the lowest branches, and can make a real mode imaginary. At ζ = 0 the longitudinal modes have their shift for that direction. On a superlattice under 10 Å across, a low mode with * can be off by half or more, as one was in our test of HfVGe.", "Wavevectors q are in the reciprocal axes of the conventional cell.", "The values leave out spin–orbit coupling.", "The remaining notes are on the crystal's structure and ground state.", "Without spin–orbit coupling, a narrow gap in r²SCAN+rVV10 of a compound of Sb, Te, Hg or Tl can be too wide as well as too narrow.", "With spin–orbit coupling a gap in r²SCAN+rVV10 is usually too narrow, so it needn't be nearer the real one than the gap without."], "structure": {"cell": {"a": 7.694, "b": 4.597, "c": 7.882, "beta": 108.81}, "sites": [["Ca", "1a", 0, 0, 0], ["La", "1e", 0.5, 0.5, 0], ["La", "1g", 0.5, 0, 0.5], ["Te", "2m", 0.2511, 0, 0.753], ["Te", "2n", 0.2413, 0.5, 0.2538]], "relaxed_in": "r²SCAN+rVV10", "starting_structure": "a guess, made by putting other elements into another crystal's structure, and relaxing or resizing it with learned potentials"}, "values": {"has_imaginary_modes": false, "highest_frequency_cm-1": 202, "optical_frequencies_at_gamma_cm-1": [45, 54, 72, 85, 87, 96, 97, 98, 104, 105, 111, 112, 124, 132, 146, 147, 177, 183], "highest_longitudinal_frequency_at_gamma_cm-1": 202, "frequencies_at_zone_boundary_cm-1": {"q = (1/2, 0, 1/2)": [22, 37, 39, 39, 54, 62, 84, 90, 96, 100, 101, 110, 113, 113, 127, 137, 142, 147, 148, 166, 180], "q = (1/2, 0, 0)": [28, 31, 46, 58, 61, 75, 78, 78, 86, 95, 99, 108, 109, 110, 112, 120, 147, 149, 163, 166, 200], "q = (0, 0, 1/2)": [29, 36, 52, 52, 54, 77, 79, 85, 90, 92, 95, 103, 110, 112, 123, 127, 136, 147, 161, 176, 197], "q = (1/2, 1/2, 1/2)": [37, 43, 53, 58, 74, 75, 85, 89, 95, 98, 100, 106, 110, 112, 115, 125, 138, 145, 151, 180, 181], "q = (1/2, 1/2, 0)": [39, 55, 57, 66, 78, 80, 89, 90, 90, 95, 98, 105, 114, 115, 126, 132, 134, 135, 152, 169, 178], "q = (0, 1/2, 1/2)": [44, 53, 60, 62, 78, 81, 81, 86, 95, 98, 106, 109, 109, 112, 117, 120, 146, 149, 155, 163, 172], "q = (0, 1/2, 0)": [45, 46, 56, 71, 71, 72, 86, 89, 94, 102, 104, 108, 115, 117, 127, 131, 134, 149, 151, 166, 171]}, "dispersion_cm-1": {"(ζ, 0, 0)": {"ζ = 0": [0, 0, 0, 45, 54, 72, 85, 87, 96, 97, 98, 105, 105, 111, 113, 124, 143, 147, 164, 178, 200], "ζ = 1/8*": [11, 12, 17, 46, 54, 72, 85, 88, 91, 96, 102, 105, 106, 112, 112, 123, 143, 147, 164, 176, 200], "ζ = 1/4*": [22, 22, 32, 51, 55, 72, 83, 87, 87, 94, 103, 106, 108, 111, 112, 121, 145, 147, 165, 172, 200], "ζ = 3/8*": [27, 29, 42, 56, 58, 74, 78, 83, 86, 95, 101, 108, 109, 110, 112, 120, 147, 147, 166, 166, 200], "ζ = 1/2": [28, 31, 46, 58, 61, 75, 78, 78, 86, 95, 99, 108, 109, 110, 112, 120, 147, 149, 163, 166, 200]}, "(0, ζ, 0)": {"ζ = 0": [0, 0, 0, 45, 54, 72, 85, 87, 96, 97, 102, 104, 105, 113, 124, 126, 132, 146, 177, 183, 185], "ζ = 1/8*": [17, 21, 35, 48, 62, 71, 84, 86, 91, 94, 103, 107, 110, 113, 122, 131, 131, 144, 174, 179, 183], "ζ = 1/4*": [31, 37, 54, 61, 70, 75, 83, 85, 90, 90, 100, 112, 114, 115, 125, 128, 139, 140, 165, 172, 180], "ζ = 3/8*": [42, 44, 55, 70, 73, 74, 84, 87, 89, 100, 104, 109, 113, 116, 128, 132, 134, 146, 155, 168, 174], "ζ = 1/2": [45, 46, 56, 71, 71, 72, 86, 89, 94, 102, 104, 108, 115, 117, 127, 131, 134, 149, 151, 166, 171]}, "(0, 0, ζ)": {"ζ = 0": [0, 0, 0, 45, 54, 73, 85, 87, 96, 97, 98, 105, 111, 112, 124, 124, 138, 147, 158, 182, 197], "ζ = 1/8*": [12, 12, 18, 46, 53, 72, 85, 88, 91, 97, 103, 105, 112, 113, 119, 126, 138, 147, 158, 181, 197], "ζ = 1/4*": [22, 23, 35, 49, 53, 72, 84, 86, 90, 95, 104, 106, 110, 112, 116, 127, 138, 147, 159, 179, 197], "ζ = 3/8*": [28, 32, 47, 52, 53, 74, 79, 85, 91, 93, 100, 104, 109, 112, 120, 127, 137, 147, 161, 177, 197], "ζ = 1/2": [29, 36, 52, 52, 54, 77, 79, 85, 90, 92, 95, 103, 110, 112, 123, 127, 136, 147, 161, 176, 197]}}, "density_of_states": {"bin_width_cm-1": 10, "percent_of_modes": [0, 0, 1, 4, 5, 7, 4, 7, 11, 8, 9, 11, 7, 5, 6, 3, 4, 4, 2, 1]}, "mean_frequency_cm-1": 103, "mean_frequency_by_element_cm-1": {"Ca": 153, "La": 102, "Te": 91}, "debye_temperature_of_the_mean_frequency_K": 197, "widest_gap_cm-1": 0, "zero_point_energy_meV_per_atom": 19.1, "vibrational_free_energy_meV_per_atom": {"50 K": 18, "100 K": 10, "200 K": -19, "298 K": -60, "600 K": -231, "1000 K": -518}, "vibrational_entropy_J_per_K_mol_atoms": {"50 K": 8.0, "100 K": 19.9, "200 K": 35.4, "298 K": 45.0, "600 K": 62.3, "1000 K": 75.0}, "isochoric_heat_capacity_J_per_K_mol_atoms": {"50 K": 13.1, "100 K": 20.5, "200 K": 23.7, "298 K": 24.4, "600 K": 24.8, "1000 K": 24.9}, "isochoric_specific_heat_at_298_K_J_per_g_K": 0.206, "mean_on_site_force_constant_N_per_m": {"Ca": 58, "La": 99, "Te": 69}, "rms_displacement_along_one_axis_at_298_K_Å": {"Ca": 0.113, "La": 0.106, "Te": 0.11}, "rms_displacement_along_one_axis_at_0_K_Å": {"Ca": 0.055, "La": 0.039, "Te": 0.041}, "rms_displacement_by_axis_at_298_K_Å": {"Ca": {"a": 0.105, "b": 0.113, "c": 0.121}, "La": {"a": 0.118, "b": 0.095, "c": 0.099}, "Te": {"a": 0.11, "b": 0.109, "c": 0.11}}}, "ground_state": {"method": "r²SCAN+rVV10", "program": "dft", "energy_above_hull_meV_per_atom": 90, "magnetic_order": "none"}, "notes_on_the_results": {"notes": ["The zone's boundary is listed only where a wave doubles the cell. The softest mode there has 56% of its kinetic energy on Te and 34% on La.", "The spectrum has no gap wider than 6 cm⁻¹.", "The remaining notes are on the crystal's structure and ground state.", "Another structure of this formula, one from the Materials Project in space group I-42d, lies 71 meV per atom below the crystal."]}, "run_times": {"this_property": ["r²SCAN+rVV10 single point, 21 runs (7 atoms, 96 k-points): 28 to 50 s each on 4 vCPUs (Intel Xeon), summing to 15 min.", "r²SCAN+rVV10 single point, 51 runs (14 atoms, 48 k-points): 18 to 41 s each on 16 vCPUs (Intel Xeon), summing to 24 min.", "r²SCAN DFPT permittivity and Born charges with their ground state (7 atoms, 96 k-points, further k-points of its own for the field's response): 73 s on 16 vCPUs (Intel Xeon).", "phonopy, phonon spectrum and thermal properties from given force constants (7 atoms): 1 s on 4 vCPUs (AMD EPYC).", "phonopy, phonon density of states from given force constants (7 atoms): 2 s on 4 vCPUs (AMD EPYC).", "phonopy, phonon dispersion from given force constants (7 atoms): 1 s on 4 vCPUs (AMD EPYC).", "Together these used 7.8 vCPU-hours."]}}